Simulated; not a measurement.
{"formula": "Rb2NaRh3F12", "space_group": "R-3m", "property": "Bader charges", "method": {"name": "r²SCAN, with Bader's analysis of the density", "program": "our DFT code", "known_error": "In our tests on over 100 crystals, our DFT code's and VASP's mean charges of an element differed by 0.01 e in the median, and by about 0.3 e at most, in perchlorates, where our DFT code's match a calculation with all the electrons."}, "notes": ["Sites are numbered by element in the order of the structure's list, and are given only where an element's atoms differ by 0.05 e or more.", "A Bader charge is not an oxidation state: in a salt it's usually smaller, and in an alloy it also counts how the atoms share the space.", "Our own script averages the atoms' charges, and gives any maximum of the density on a bond between two like atoms of a non-metal or metalloid to those atoms.", "The remaining notes are on the crystal's structure and ground state.", "In our tests on compounds of Rh, Ir, Pd, Pt or Au with oxygen or a halogen, the gap in r²SCAN was typically 30 to 50% narrower than HSE06's, which may itself be too wide."], "values": {"mean_charges_e": {"Rb": 0.94, "Na": 0.9, "Rh": 1.68, "F": -0.65}, "charges_of_unlike_sites_e": {"F1": -0.61, "F2": -0.7}, "mean_basin_volumes_Å3": {"Rb": 30.3, "Na": 7.8, "Rh": 12.2, "F": 15.0}}, "structure": {"cell": {"a": 7.334, "c": 18.503}, "sites": [["Rb", "6c", 0, 0, 0.3686], ["Na", "3a", 0, 0, 0], ["Rh", "9d", 0.5, 0, 0.5], ["F", "18h", 0.1383, 0.8617, 0.1816], ["F", "18h", 0.153, 0.847, 0.9389]], "relaxed_in": "r²SCAN", "starting_structure": "a calculated one from the Alexandria database"}, "ground_state": {"method": "r²SCAN", "program": "our DFT code", "energy_above_hull_meV_per_atom": 31, "magnetic_order": "none"}, "run_times": {"this_property": ["Our DFT code, r²SCAN single point with Bader charges (18 atoms, 5×5×5 k-mesh): 39 s on 4 vCPUs (Intel Xeon)."]}}